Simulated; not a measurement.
{"material": "amorphous Al₀.₈Y₀.₂O₁.₂₉N₀.₁₄ on AlGaAs₂", "family": "amorphous insulators on silicon, germanium and other cubic channels", "design": {"channel": "AlGaAs2", "host": "Al", "guest": "Y", "share": 0.2, "nitrogen": 0.1}, "what": "one periodic stack of amorphous Al₀.₈Y₀.₂O₁.₂₉N₀.₁₄ and AlGaAs₂(001), with two interfaces", "formula": "Al72Ga24Y12As40N10O87", "method": "A stack is periodic, with two abrupt interfaces on AlGaAs₂(001), and has no native oxide, interlayer, hydrogen or fixed charge. Both of the channel's faces end in Al and Ga. The insulator has just enough extra anions to take the electrons of the faces' cut bonds. The channel is an unstrained, ordered cell of eight atoms, and not a random alloy. The insulator was melted and quenched between the faces by the learned potential PET-MAD, with every mass set to 25 u, under restraints that keep the channel whole, its back bonds free of anions, the anions apart and the film unpolarised. Then r²SCAN relaxed it for up to about eight steps at one k-point, with the channel's inner planes held, and lined up the two sides by the potentials at their atoms. The insulator's edges are medians over 6 cells of the glass alone, which PET-MAD quenched and r²SCAN relaxed. They are from PBE0 with 1/ε∞ of exact exchange, in one snapshot of PET-MAD's zero-point and 300 K vibrations. The channel's edges are HSE06's at r²SCAN's lattice, with the valence edge raised as spin–orbit coupling raises r²SCAN's. The code is our DFT code, but for the channel's lattice and spin–orbit shift and the glass's ε∞, which are VASP's.", "check_against_measurements": {"summary": "This method failed its check, against internal photoemission from one group on 12 channels and photoemission from seven groups on silicon. Between channels, a change in the insulator's conduction edge over the channel's valence edge was 0.68 eV off (root mean square), where 0.5 was allowed and predicting no change gives 0.70. A change of insulator was 0.69 eV off for electrons, against 0.64, and 0.87 for holes, against 0.92. Without silica, both were about twice as far off as predicting no change. Against internal photoemission, the conduction edges of insulators other than silica lay 0.5 eV too low on silicon, on average, and 0.5 eV too high on germanium. Barriers for holes were 0.7 eV too high on average, and Al₂O₃'s and HfO₂'s on silicon 0.9 to 2.3 eV too high. Nine of the alloy channels weren't compared, SiGe among them. The channel's gap, which the barrier for electrons subtracts, is unchecked, as are the density, the permittivity and the bonds.", "properties": {}}, "caveats": ["The potential feels no long-range field, and it sets where the ions near the interface end up, and so the interface's dipole. Melting eight pairs again in r²SCAN moved their mean barriers by up to 0.7 eV, and the standard errors leave that out.", "A stack has a gap if r²SCAN gives it over 0.3 eV at its one k-point. The others are averaged in, and the mean is unsound if they are the majority.", "By our own rule, a cell is partly crystallised if its cations' strongest Bragg peak is over half a perfect crystal's. Glassy ones have 0.15 to 0.4 of it, and some lie between.", "The hybrid's gaps of these glasses can miss those of real films by about 2 eV either way. Silica's is 9.9 eV against a measured 8.9 (Afanas'ev and Stesmans, 2000)."], "this_stack": {"electron_barrier_ev": 1.067, "hole_barrier_ev": 3.291, "r2scan_gap_at_one_k_point_ev": 2.099}, "mean_of_all_stacks": {"electron_barrier_ev": 1.292, "hole_barrier_ev": 3.066, "percent_with_a_gap": 100.0}, "partly_crystallised": false, "strongest_bragg_peak_of_the_cations": 0.205, "mean_atom_of_the_channel_faces": {"bonds_to_insulator_anions": 1.938, "bonds_to_insulator_cations": 0.312, "bonds_along_the_face": 0.0, "share_with_under_four_bonds": 0.062}, "largest_force_left_ev_angstrom": 0.033, "quench_ps": 13.8, "structure_from_learned_potential": {"lattice_angstrom": [[11.347, 0.0, 0.0], [0.0, 11.347, 0.0], [0.0, 0.0, 31.489]], "sites_fractional": [["Al", 0.9731, 0.0163, 0.453], ["Ga", 0.2769, 0.2864, 0.451], ["Al", 0.9701, 0.4789, 0.4543], ["Ga", 0.2679, 0.778, 0.4421], ["Al", 0.4877, 0.9944, 0.4549], ["Ga", 0.765, 0.2579, 0.4385], ["Al", 0.4836, 0.5108, 0.4496], ["Ga", 0.7802, 0.7914, 0.4477], ["As", 0.1252, 0.3857, 0.4087], ["As", 0.3822, 0.136, 0.4088], ["As", 0.1176, 0.8944, 0.4077], ["As", 0.3729, 0.6321, 0.4007], ["As", 0.6208, 0.3851, 0.4061], ["As", 0.8761, 0.123, 0.3967], ["As", 0.6268, 0.8876, 0.4068], ["As", 0.8797, 0.6307, 0.4083], ["Al", 0.008, 0.2559, 0.3599], ["Ga", 0.2521, 0.0075, 0.3623], ["Al", 0.0058, 0.7556, 0.3619], ["Ga", 0.2485, 0.5029, 0.3597], ["Al", 0.5037, 0.2539, 0.3608], ["Ga", 0.7469, 0.9992, 0.3573], ["Al", 0.5058, 0.7553, 0.3603], ["Ga", 0.7519, 0.5057, 0.3612], ["As", 0.1246, 0.125, 0.3153], ["As", 0.3754, 0.375, 0.3153], ["As", 0.1246, 0.625, 0.3153], ["As", 0.3754, 0.875, 0.3153], ["As", 0.6246, 0.125, 0.3153], ["As", 0.8754, 0.375, 0.3153], ["As", 0.6246, 0.625, 0.3153], ["As", 0.8754, 0.875, 0.3153], ["Al", 0.0, 0.0, 0.2703], ["Ga", 0.25, 0.25, 0.2703], ["Al", 0.0, 0.5, 0.2703], ["Ga", 0.25, 0.75, 0.2703], ["Al", 0.5, 0.0, 0.2703], ["Ga", 0.75, 0.25, 0.2703], ["Al", 0.5, 0.5, 0.2703], ["Ga", 0.75, 0.75, 0.2703], ["As", 0.1246, 0.375, 0.2252], ["As", 0.3754, 0.125, 0.2252], ["As", 0.1246, 0.875, 0.2252], ["As", 0.3754, 0.625, 0.2252], ["As", 0.6246, 0.375, 0.2252], ["As", 0.8754, 0.125, 0.2252], ["As", 0.6246, 0.875, 0.2252], ["As", 0.8754, 0.625, 0.2252], ["Al", 0.0, 0.25, 0.1802], ["Ga", 0.25, 0.0, 0.1802], ["Al", 0.0, 0.75, 0.1802], ["Ga", 0.25, 0.5, 0.1802], ["Al", 0.5, 0.25, 0.1802], ["Ga", 0.75, 0.0, 0.1802], ["Al", 0.5, 0.75, 0.1802], ["Ga", 0.75, 0.5, 0.1802], ["As", 0.1246, 0.125, 0.1351], ["As", 0.3754, 0.375, 0.1351], ["As", 0.1246, 0.625, 0.1351], ["As", 0.3754, 0.875, 0.1351], ["As", 0.6246, 0.125, 0.1351], ["As", 0.8754, 0.375, 0.1351], ["As", 0.6246, 0.625, 0.1351], ["As", 0.8754, 0.875, 0.1351], ["Al", 0.0013, 0.9978, 0.0894], ["Ga", 0.2548, 0.2457, 0.0876], ["Al", 0.003, 0.4974, 0.0896], ["Ga", 0.2575, 0.7449, 0.0923], ["Al", 0.5043, 0.9976, 0.0868], ["Ga", 0.7557, 0.2452, 0.0912], ["Al", 0.5041, 0.4971, 0.0894], ["Ga", 0.7496, 0.7517, 0.0861], ["As", 0.1222, 0.3689, 0.0426], ["As", 0.3893, 0.1332, 0.0397], ["As", 0.1345, 0.8685, 0.0484], ["As", 0.3863, 0.6314, 0.0447], ["As", 0.6305, 0.3663, 0.0468], ["As", 0.8749, 0.1215, 0.0449], ["As", 0.6201, 0.8681, 0.0363], ["As", 0.8899, 0.6281, 0.0422], ["Al", 0.9846, 0.25, 0.9957], ["Ga", 0.2963, 0.9589, 0.0104], ["Al", 0.0411, 0.7348, 0.9968], ["Ga", 0.2373, 0.5207, 0.0073], ["Al", 0.5381, 0.2457, 0.9887], ["Ga", 0.7166, 0.0372, 0.9988], ["Al", 0.4753, 0.7597, 0.9847], ["Ga", 0.7797, 0.4721, 0.0071], ["O", 0.4539, 0.5066, 0.884], ["Al", 0.6258, 0.6714, 0.5224], ["O", 0.5638, 0.5092, 0.8078], ["O", 0.2671, 0.8009, 0.6642], ["Al", 0.9775, 0.39, 0.7919], ["Al", 0.3019, 0.8719, 0.9155], ["O", 0.5226, 0.0214, 0.5086], ["O", 0.7611, 0.7912, 0.5878], ["O", 0.3101, 0.5063, 0.9529], ["Y", 0.1288, 0.6485, 0.5415], ["N", 0.2495, 0.3723, 0.7119], ["Al", 0.0025, 0.5419, 0.8661], ["O", 0.7051, 0.6176, 0.7688], ["N", 0.5457, 0.1695, 0.6432], ["O", 0.4157, 0.0074, 0.6845], ["Al", 0.0212, 0.9968, 0.5871], ["N", 0.6225, 0.1332, 0.9641], ["Al", 0.5275, 0.1619, 0.8114], ["Al", 0.8902, 0.2559, 0.5116], ["Al", 0.4849, 0.4106, 0.8402], ["O", 0.3861, 0.4043, 0.4709], ["Al", 0.7443, 0.2473, 0.8451], ["N", 0.1896, 0.9874, 0.8973], ["O", 0.3333, 0.3821, 0.8253], ["Al", 0.5655, 0.7531, 0.6981], ["O", 0.4329, 0.1981, 0.7664], ["Al", 0.4484, 0.6678, 0.8864], ["O", 0.801, 0.3612, 0.5481], ["O", 0.2705, 0.7461, 0.7989], ["O", 0.1314, 0.6284, 0.971], ["Al", 0.8767, 0.8855, 0.9355], ["Al", 0.65, 0.6487, 0.822], ["Y", 0.5455, 0.1497, 0.716], ["O", 0.9251, 0.559, 0.5905], ["O", 0.7317, 0.6225, 0.8685], ["O", 0.0068, 0.1395, 0.4845], ["Al", 0.8284, 0.3898, 0.9266], ["Al", 0.9415, 0.5254, 0.6468], ["N", 0.8757, 0.2611, 0.8054], ["O", 0.2857, 0.0191, 0.807], ["O", 0.5165, 0.7188, 0.8402], ["O", 0.9167, 0.693, 0.6518], ["O", 0.761, 0.179, 0.4927], ["Y", 0.0361, 0.084, 0.694], ["Al", 0.2109, 0.3703, 0.8608], ["Y", 0.429, 0.8682, 0.8083], ["N", 0.4351, 0.7911, 0.7334], ["O", 0.8048, 0.0156, 0.9455], ["O", 0.6221, 0.4148, 0.6239], ["Al", 0.8341, 0.7603, 0.8683], ["O", 0.4002, 0.9175, 0.8752], ["Al", 0.1367, 0.4915, 0.7176], ["O", 0.7235, 0.0881, 0.8573], ["O", 0.3686, 0.5124, 0.6546], ["O", 0.4124, 0.5461, 0.747], ["O", 0.1388, 0.0282, 0.5514], ["O", 0.0128, 0.4059, 0.7375], ["O", 0.0916, 0.5501, 0.667], ["Al", 0.1611, 0.9838, 0.779], ["Al", 0.333, 0.8882, 0.704], ["O", 0.9442, 0.7038, 0.7405], ["O", 0.3568, 0.3047, 0.6057], ["Y", 0.2644, 0.263, 0.7735], ["O", 0.2148, 0.2439, 0.8903], ["Al", 0.4621, 0.495, 0.9409], ["Al", 0.7941, 0.9317, 0.7186], ["O", 0.0494, 0.1738, 0.9559], ["Al", 0.46, 0.0332, 0.6316], ["O", 0.2371, 0.7334, 0.497], ["N", 0.5302, 0.6571, 0.9399], ["O", 0.9152, 0.8986, 0.8812], ["O", 0.9938, 0.8399, 0.9634], ["Y", 0.4088, 0.6334, 0.6051], ["O", 0.09, 0.1252, 0.7703], ["O", 0.7663, 0.2662, 0.901], ["Y", 0.0703, 0.708, 0.7954], ["O", 0.3781, 0.8891, 0.4628], ["O", 0.8844, 0.2081, 0.7142], ["Al", 0.2141, 0.5975, 0.924], ["Al", 0.911, 0.3555, 0.6966], ["Al", 0.9288, 0.237, 0.6069], ["O", 0.7818, 0.1724, 0.6053], ["Al", 0.8021, 0.6522, 0.725], ["O", 0.8936, 0.8981, 0.475], ["O", 0.2367, 0.5056, 0.5727], ["O", 0.2326, 0.2473, 0.5078], ["O", 0.9244, 0.4355, 0.8894], ["Al", 0.0178, 0.1848, 0.8178], ["O", 0.1894, 0.9402, 0.7256], ["O", 0.2986, 0.7122, 0.9003], ["O", 0.5049, 0.3629, 0.9579], ["O", 0.7799, 0.7668, 0.9245], ["O", 0.4993, 0.5117, 0.5615], ["Y", 0.3694, 0.8741, 0.5317], ["O", 0.7188, 0.7948, 0.7117], ["Al", 0.5715, 0.5286, 0.7522], ["Al", 0.8655, 0.5023, 0.5433], ["O", 0.5504, 0.3933, 0.7111], ["O", 0.5613, 0.2899, 0.5581], ["O", 0.9699, 0.7628, 0.5534], ["O", 0.7198, 0.5628, 0.546], ["Y", 0.2061, 0.4027, 0.6337], ["O", 0.4255, 0.1557, 0.8527], ["O", 0.0871, 0.8926, 0.6232], ["O", 0.8799, 0.3558, 0.9784], ["Al", 0.6909, 0.6398, 0.9237], ["O", 0.5682, 0.005, 0.7996], ["Al", 0.8583, 0.8563, 0.5306], ["O", 0.5958, 0.2955, 0.8374], ["Y", 0.6572, 0.1202, 0.5444], ["O", 0.5575, 0.6115, 0.4793], ["Al", 0.6175, 0.8258, 0.5996], ["O", 0.0032, 0.5277, 0.8103], ["O", 0.1055, 0.3187, 0.8181], ["O", 0.1549, 0.5103, 0.8817], ["O", 0.1815, 0.631, 0.7372], ["O", 0.7373, 0.7737, 0.5051], ["O", 0.5993, 0.6003, 0.6984], ["N", 0.3598, 0.8639, 0.9692], ["O", 0.0221, 0.1079, 0.8641], ["O", 0.7415, 0.5091, 0.9483], ["O", 0.5306, 0.7648, 0.5562], ["O", 0.7393, 0.8188, 0.8271], ["Al", 0.321, 0.0517, 0.8624], ["Y", 0.0642, 0.7668, 0.6867], ["Al", 0.6901, 0.0924, 0.6384], ["Al", 0.1208, 0.1384, 0.9105], ["O", 0.6609, 0.1989, 0.7674], ["O", 0.9827, 0.5326, 0.5069], ["Al", 0.6429, 0.4316, 0.5652], ["O", 0.3538, 0.9677, 0.5989], ["O", 0.8848, 0.3537, 0.4659], ["O", 0.0095, 0.1121, 0.6264], ["Al", 0.714, 0.9708, 0.8167], ["Al", 0.2385, 0.8695, 0.6157], ["Y", 0.362, 0.3817, 0.5408], ["Al", 0.3932, 0.4474, 0.7041], ["Al", 0.8077, 0.1695, 0.7616], ["O", 0.0671, 0.9019, 0.8115], ["O", 0.5382, 0.7676, 0.6423], ["Al", 0.1125, 0.1602, 0.5254], ["O", 0.9983, 0.2454, 0.5539], ["O", 0.8058, 0.0095, 0.7701], ["O", 0.8847, 0.9867, 0.5588], ["Al", 0.5105, 0.2981, 0.6139], ["N", 0.9781, 0.3556, 0.643], ["O", 0.2694, 0.7572, 0.5787], ["O", 0.9765, 0.6921, 0.8616], ["Al", 0.0518, 0.9517, 0.8649], ["Al", 0.7173, 0.1207, 0.9173], ["O", 0.7074, 0.0344, 0.6892], ["Al", 0.8884, 0.7142, 0.5985], ["O", 0.6065, 0.9825, 0.6046], ["Al", 0.6576, 0.4692, 0.675], ["Al", 0.3278, 0.6751, 0.7538], ["N", 0.815, 0.4946, 0.69], ["O", 0.9399, 0.9311, 0.7]]}, "structure_after_r2scan": {"lattice_angstrom": [[11.347, 0.0, 0.0], [0.0, 11.347, 0.0], [0.0, 0.0, 31.489]], "sites_fractional": [["Al", 0.9683, 0.0098, 0.4529], ["Ga", 0.2708, 0.2804, 0.4521], ["Al", 0.964, 0.4712, 0.4555], ["Ga", 0.2624, 0.7723, 0.4436], ["Al", 0.4817, 0.987, 0.4566], ["Ga", 0.7579, 0.2525, 0.4398], ["Al", 0.4772, 0.5049, 0.4512], ["Ga", 0.773, 0.7841, 0.4482], ["As", 0.1213, 0.382, 0.4096], ["As", 0.3788, 0.1322, 0.4101], ["As", 0.1153, 0.8911, 0.4083], ["As", 0.3689, 0.6284, 0.4018], ["As", 0.6171, 0.3824, 0.4073], ["As", 0.8713, 0.1209, 0.3975], ["As", 0.6226, 0.884, 0.4075], ["As", 0.8758, 0.6263, 0.4093], ["Al", 0.0047, 0.2531, 0.3603], ["Ga", 0.2506, 0.0049, 0.3624], ["Al", 0.0026, 0.7525, 0.3622], ["Ga", 0.2458, 0.4999, 0.3599], ["Al", 0.5008, 0.2509, 0.3613], ["Ga", 0.7438, 0.996, 0.3575], ["Al", 0.5023, 0.7516, 0.3608], ["Ga", 0.7492, 0.5025, 0.3614], ["As", 0.1246, 0.125, 0.3153], ["As", 0.3754, 0.375, 0.3153], ["As", 0.1246, 0.625, 0.3153], ["As", 0.3754, 0.875, 0.3153], ["As", 0.6246, 0.125, 0.3153], ["As", 0.8754, 0.375, 0.3153], ["As", 0.6246, 0.625, 0.3153], ["As", 0.8754, 0.875, 0.3153], ["Al", 0.0, 0.0, 0.2703], ["Ga", 0.25, 0.25, 0.2703], ["Al", 0.0, 0.5, 0.2703], ["Ga", 0.25, 0.75, 0.2703], ["Al", 0.5, 0.0, 0.2703], ["Ga", 0.75, 0.25, 0.2703], ["Al", 0.5, 0.5, 0.2703], ["Ga", 0.75, 0.75, 0.2703], ["As", 0.1246, 0.375, 0.2252], ["As", 0.3754, 0.125, 0.2252], ["As", 0.1246, 0.875, 0.2252], ["As", 0.3754, 0.625, 0.2252], ["As", 0.6246, 0.375, 0.2252], ["As", 0.8754, 0.125, 0.2252], ["As", 0.6246, 0.875, 0.2252], ["As", 0.8754, 0.625, 0.2252], ["Al", 0.0, 0.25, 0.1802], ["Ga", 0.25, 0.0, 0.1802], ["Al", 0.0, 0.75, 0.1802], ["Ga", 0.25, 0.5, 0.1802], ["Al", 0.5, 0.25, 0.1802], ["Ga", 0.75, 0.0, 0.1802], ["Al", 0.5, 0.75, 0.1802], ["Ga", 0.75, 0.5, 0.1802], ["As", 0.1246, 0.125, 0.1351], ["As", 0.3754, 0.375, 0.1351], ["As", 0.1246, 0.625, 0.1351], ["As", 0.3754, 0.875, 0.1351], ["As", 0.6246, 0.125, 0.1351], ["As", 0.8754, 0.375, 0.1351], ["As", 0.6246, 0.625, 0.1351], ["As", 0.8754, 0.875, 0.1351], ["Al", 0.0011, 0.9966, 0.0896], ["Ga", 0.2544, 0.2446, 0.0887], ["Al", 0.0021, 0.4966, 0.09], ["Ga", 0.2562, 0.746, 0.0922], ["Al", 0.5038, 0.9956, 0.0868], ["Ga", 0.756, 0.2443, 0.0915], ["Al", 0.5041, 0.496, 0.0897], ["Ga", 0.7492, 0.75, 0.0869], ["As", 0.119, 0.364, 0.044], ["As", 0.3848, 0.1298, 0.0401], ["As", 0.1301, 0.8659, 0.0478], ["As", 0.3834, 0.6278, 0.045], ["As", 0.6266, 0.3618, 0.0472], ["As", 0.8722, 0.1169, 0.045], ["As", 0.6171, 0.8613, 0.037], ["As", 0.8856, 0.6239, 0.0428], ["Al", 0.982, 0.2473, 0.9972], ["Ga", 0.2924, 0.9552, 0.0102], ["Al", 0.0362, 0.7272, 0.9979], ["Ga", 0.233, 0.5152, 0.0093], ["Al", 0.5328, 0.2367, 0.9902], ["Ga", 0.7131, 0.0291, 0.0003], ["Al", 0.469, 0.7515, 0.9849], ["Ga", 0.7754, 0.467, 0.0081], ["O", 0.4451, 0.4949, 0.8855], ["Al", 0.6202, 0.665, 0.5241], ["O", 0.5515, 0.5009, 0.8097], ["O", 0.2536, 0.7916, 0.6666], ["Al", 0.9698, 0.3761, 0.794], ["Al", 0.2894, 0.8605, 0.917], ["O", 0.5155, 0.013, 0.5105], ["O", 0.7468, 0.7729, 0.5915], ["O", 0.3038, 0.4933, 0.9552], ["Y", 0.1211, 0.6396, 0.5426], ["N", 0.2402, 0.3581, 0.7141], ["Al", 0.9977, 0.5252, 0.868], ["O", 0.695, 0.6055, 0.7704], ["N", 0.5356, 0.1584, 0.6449], ["O", 0.4063, 0.9967, 0.6867], ["Al", 0.0112, 0.9862, 0.5886], ["N", 0.6158, 0.1228, 0.9664], ["Al", 0.5248, 0.1485, 0.813], ["Al", 0.8828, 0.246, 0.5126], ["Al", 0.4776, 0.3984, 0.8417], ["O", 0.3798, 0.3978, 0.4725], ["Al", 0.7374, 0.2364, 0.8472], ["N", 0.1733, 0.9702, 0.9012], ["O", 0.3263, 0.3637, 0.8277], ["Al", 0.5533, 0.7419, 0.7], ["O", 0.4247, 0.184, 0.7688], ["Al", 0.439, 0.6559, 0.8874], ["O", 0.7926, 0.3501, 0.55], ["O", 0.259, 0.7377, 0.8007], ["O", 0.1264, 0.6191, 0.9726], ["Al", 0.8658, 0.8729, 0.9365], ["Al", 0.6397, 0.6414, 0.8232], ["Y", 0.5353, 0.1398, 0.7176], ["O", 0.9156, 0.5471, 0.592], ["O", 0.7209, 0.6097, 0.8696], ["O", 0.9977, 0.1305, 0.4861], ["Al", 0.82, 0.3779, 0.9282], ["Al", 0.9319, 0.5133, 0.6483], ["N", 0.8662, 0.2491, 0.8073], ["O", 0.2675, 0.0232, 0.8106], ["O", 0.506, 0.7118, 0.8419], ["O", 0.908, 0.6801, 0.653], ["O", 0.7525, 0.1711, 0.4937], ["Y", 0.0229, 0.072, 0.6955], ["Al", 0.2055, 0.3472, 0.8627], ["Y", 0.4135, 0.8636, 0.8116], ["N", 0.4237, 0.7801, 0.7356], ["O", 0.7981, 0.0051, 0.9466], ["O", 0.6127, 0.4039, 0.6256], ["Al", 0.8252, 0.7444, 0.8698], ["O", 0.3834, 0.9126, 0.8771], ["Al", 0.1271, 0.4777, 0.7195], ["O", 0.714, 0.0758, 0.8586], ["O", 0.3568, 0.5014, 0.6566], ["O", 0.4015, 0.5355, 0.7487], ["O", 0.1288, 0.019, 0.5531], ["O", 0.0022, 0.3931, 0.7395], ["O", 0.0818, 0.5379, 0.6693], ["Al", 0.1484, 0.9741, 0.7815], ["Al", 0.3224, 0.8776, 0.706], ["O", 0.9336, 0.6902, 0.7423], ["O", 0.3475, 0.2946, 0.6073], ["Y", 0.2551, 0.2449, 0.7753], ["O", 0.2171, 0.2073, 0.8866], ["Al", 0.4554, 0.4848, 0.9423], ["Al", 0.7829, 0.9193, 0.7204], ["O", 0.0497, 0.1775, 0.9564], ["Al", 0.4505, 0.0215, 0.6337], ["O", 0.2292, 0.7272, 0.4986], ["N", 0.5213, 0.6461, 0.9411], ["O", 0.9038, 0.8832, 0.8822], ["O", 0.9827, 0.8299, 0.965], ["Y", 0.3975, 0.6205, 0.6062], ["O", 0.0722, 0.1116, 0.7717], ["O", 0.7579, 0.2532, 0.9032], ["Y", 0.0602, 0.6955, 0.7968], ["O", 0.3723, 0.8821, 0.4646], ["O", 0.8723, 0.1967, 0.7159], ["Al", 0.2076, 0.5822, 0.9256], ["Al", 0.8997, 0.3443, 0.6985], ["Al", 0.9187, 0.2267, 0.6085], ["O", 0.7721, 0.1601, 0.6073], ["Al", 0.7915, 0.6394, 0.7263], ["O", 0.8893, 0.8903, 0.4748], ["O", 0.2297, 0.4973, 0.5743], ["O", 0.2234, 0.239, 0.5087], ["O", 0.9145, 0.4203, 0.8898], ["Al", 0.0058, 0.1697, 0.8198], ["O", 0.1814, 0.9309, 0.7288], ["O", 0.289, 0.6989, 0.9018], ["O", 0.5004, 0.3536, 0.9593], ["O", 0.7694, 0.7543, 0.926], ["O", 0.4901, 0.4996, 0.5636], ["Y", 0.3606, 0.8639, 0.5334], ["O", 0.7077, 0.7826, 0.7136], ["Al", 0.5605, 0.5181, 0.7541], ["Al", 0.8571, 0.4913, 0.5444], ["O", 0.5398, 0.3819, 0.7131], ["O", 0.5525, 0.2793, 0.5596], ["O", 0.9592, 0.7509, 0.5546], ["O", 0.7111, 0.5516, 0.5466], ["Y", 0.1962, 0.3927, 0.6348], ["O", 0.4305, 0.1381, 0.8559], ["O", 0.0756, 0.8805, 0.6244], ["O", 0.875, 0.3503, 0.9802], ["Al", 0.6809, 0.6277, 0.9248], ["O", 0.5608, 0.989, 0.8006], ["Al", 0.8555, 0.8477, 0.5296], ["O", 0.5906, 0.2868, 0.8388], ["Y", 0.6506, 0.1103, 0.5456], ["O", 0.5486, 0.6059, 0.4815], ["Al", 0.6054, 0.8136, 0.602], ["O", 0.0019, 0.5127, 0.8124], ["O", 0.0966, 0.3018, 0.821], ["O", 0.1485, 0.4863, 0.8852], ["O", 0.1711, 0.617, 0.74], ["O", 0.7313, 0.7672, 0.5061], ["O", 0.5881, 0.5891, 0.7002], ["N", 0.3539, 0.8552, 0.9702], ["O", 0.0087, 0.0935, 0.8663], ["O", 0.7343, 0.4986, 0.9494], ["O", 0.5213, 0.7541, 0.5579], ["O", 0.7306, 0.8034, 0.8284], ["Al", 0.3077, 0.0556, 0.8665], ["Y", 0.0526, 0.7545, 0.6882], ["Al", 0.6794, 0.0803, 0.6401], ["Al", 0.1092, 0.1196, 0.912], ["O", 0.6513, 0.1843, 0.7701], ["O", 0.9754, 0.523, 0.5084], ["Al", 0.6341, 0.421, 0.5665], ["O", 0.3439, 0.9563, 0.6012], ["O", 0.8787, 0.3462, 0.4675], ["O", 0.9989, 0.1009, 0.628], ["Al", 0.7055, 0.9561, 0.8183], ["Al", 0.2278, 0.8584, 0.6176], ["Y", 0.3538, 0.3708, 0.5421], ["Al", 0.3821, 0.4361, 0.706], ["Al", 0.798, 0.1567, 0.7634], ["O", 0.0574, 0.8883, 0.8138], ["O", 0.524, 0.7557, 0.6444], ["Al", 0.1039, 0.151, 0.5267], ["O", 0.9895, 0.2352, 0.5556], ["O", 0.7968, 0.9966, 0.7719], ["O", 0.8748, 0.9743, 0.5602], ["Al", 0.5015, 0.2867, 0.6152], ["N", 0.9673, 0.3442, 0.6451], ["O", 0.2589, 0.7464, 0.5806], ["O", 0.9685, 0.6754, 0.8645], ["Al", 0.0412, 0.9365, 0.8671], ["Al", 0.7073, 0.1084, 0.9189], ["O", 0.6972, 0.0235, 0.6913], ["Al", 0.8775, 0.7022, 0.5997], ["O", 0.5958, 0.97, 0.6073], ["Al", 0.647, 0.4585, 0.6768], ["Al", 0.3176, 0.6646, 0.7561], ["N", 0.8048, 0.4837, 0.692], ["O", 0.9288, 0.9181, 0.7018]]}, "definitions": "The barrier for holes is the channel's valence edge less the insulator's, and that for electrons is the insulator's conduction edge less the channel's. By our own rule, the glass's valence edge passes over one filled level for every 20 anions, which in oxides usually puts it 0.2 to 0.7 eV under the highest, and with nitrogen can put it further. Its conduction edge passes over up to as many empty levels that are spread over fewer than ten atoms.", "run_times": ["r²SCAN and HSE06 on the channel's crystal in our DFT code (8 atoms): 41 s on 16 vCPUs (AMD EPYC).", "melt, quench and vibrations of the glass with PET-MAD, 6 runs (119 atoms): 2,649 to 3,465 s each on 4 vCPUs (AMD EPYC).", "r²SCAN relaxation of the glass in our DFT code, 6 runs (119 atoms): 105 to 296 s each on 16 vCPUs (AMD EPYC, Intel Xeon).", "levels of the glass in our DFT code, once with HSE06 and twice with dielectric-dependent PBE0, 6 runs (119 atoms): 175 to 276 s each on 16 vCPUs (AMD EPYC, Intel Xeon).", "melt and quench of the insulator on the channel with PET-MAD, 10 runs (245 atoms): 1,083 to 1,680 s each on 16 vCPUs (AMD EPYC).", "r²SCAN relaxation of the stack in our DFT code, 10 runs (245 atoms): 152 to 309 s each on 16 vCPUs (AMD EPYC, Intel Xeon)."]}